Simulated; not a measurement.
{"formula": "RuSb2", "space_group": "Pnnm", "property": "point defect", "of": {"defect": "Te on Sb's site"}, "method": {"name": "r²SCAN supercell at one k-point, searched from several starting structures in PBEsol, corrected for its size, and set against HSE06's band edges", "program": "VASP 6.6.1, with our DFT code for the band edges and the permittivity, and pydefect 0.10.1 for the correction", "known_error": "Twenty donors' levels were 0.15 eV from measured ones on average, but the seven deeper than 0.1 eV were 0.4 off and the worst 1.4; formation energies were 0.5 eV off for Schottky and Frenkel pairs, nearly all in halides, and a like calculation of neutral oxygen vacancies was 0.8 eV off."}, "notes": ["Charges from +1 to −1 were calculated, in a supercell of 48 atoms whose images lie 11.1 Å apart. There, at one mean-value k-point, away from Γ, VASP relaxed eleven defect structures with PBEsol, and then, with r²SCAN, the best at each charge that the defect held. A relaxation stops, often at its first step in the second functional, once it is predicted to gain under 4 meV more in the first or 8 meV in the second, and that gain is counted. One that runs out of steps may have up to 50 meV left. The size correction (after Kumagai and Oba) uses a static permittivity of 31 to 36 by axis.", "Only the nearest neighbours are listed, so longer bonds may be left out."], "caution": "Some of these results are doubtful; see the notes after them.", "values": {"host_band_gap_eV": 0.49, "stable_charges": [1, 0], "further_charges_may_be_stable": true, "transition_levels": [{"charges": "+1/0", "above_valence_band_eV": null, "below_conduction_band_eV": null}], "formation_energy_with_fermi_level_at_valence_band_top_eV": {"+1": -0.16, "0": null}, "formation_energy_with_fermi_level_in_mid_gap_eV": 0.09, "growth_for_these_energies": {"favours_the_defect": "most", "chemical_potentials_from_elements_at_0_K_eV": {"Te": -0.71, "Sb": -0.43}, "in_equilibrium_with": ["solid RuSbTe from our own calculations"]}}, "structure": {"cell": {"a": 5.979, "b": 6.714, "c": 3.214}, "sites": [["Ru", "2a", 0, 0, 0], ["Sb", "4g", 0.1825, 0.3588, 0]], "relaxed_in": "r²SCAN", "starting_structure": "a measured one from the Crystallography Open Database"}, "ground_state": {"method": "r²SCAN", "program": "our DFT code", "energy_above_hull_meV_per_atom": 0, "magnetic_order": "none"}, "notes_on_the_results": {"notes": ["Aligned by the mean electrostatic potential, HSE06's valence-band top lies 0.23 eV below r²SCAN's, and its conduction-band bottom 0.12 eV above r²SCAN's, whose gap is 0.14 eV with the supercell's settings. These values leave out spin–orbit coupling, which widens the ground state's gap by 0.03 eV. Unless it is said below, a deep level stays put while those edges move, so its depth changes by that edge's shift.", "The level (+1/0) isn't settled: at a charge of 0, not every starting structure settled in the search for a distortion that traps its electron. It isn't known whether the defect can turn negative.", "At a charge of +1, it has 3 Ru at 2.64 Å and 3 Sb at 2.94 to 3.25 Å, where Sb had 3 Ru at 2.66 Å and 3 Sb at 2.89 to 3.21 Å.", "At a charge of −1 the extra electrons spread widely from each of the search's usual starting structures that settled in PBEsol, whose conduction band lies too low. A DX centre isn't ruled out.", "These further numbers aren't settled. A state at a charge of 0 isn't counted, since a carrier might trap itself more deeply. If it is counted, then by r²SCAN's own states, at +1, 0 and −1, (+1/0) lies 0.11 eV inside the conduction band.", "These numbers aren't settled, and are only for information. With the Fermi level at the valence-band top, the formation energy came out at 0.32 eV or less at a charge of 0. A bound isn't a run's energy, but that of the next charge with a weakly bound carrier added.", "With the Fermi level at the valence-band top, the formation energy is 1.45 eV at a charge of −1. By these runs that charge is never stable, and in a larger cell the defect may not keep it.", "With the Fermi level less than 0.16 eV above the valence-band top its energy is below zero, so it would form until it had pushed the Fermi level back.", "The remaining notes are on the crystal's structure and ground state.", "In r²SCAN, a gap as narrow as this crystal's is often half the real one, or less."]}, "run_times": {"this_property": ["Our DFT code, r²SCAN single point (6 atoms, 72 k-points): 6 s on 4 vCPUs (AMD EPYC).", "Our DFT code, HSE06 single point with band energies, 3 runs (6 atoms, 108 k-points): from 66 s (bands at 7 k-points) to 93 s (bands at 9 k-points) on 16 vCPUs (AMD EPYC), summing to 4.0 min.", "Our DFT code, r²SCAN single point with band energies (6 atoms, 225 k-points, bands at 4 k-points): 10 s on 4 vCPUs (AMD EPYC).", "Our DFT code, r²SCAN DFPT Γ-point phonons, permittivity and Born charges with their ground state (6 atoms, 300 k-points, further k-points of its own for the field's response): 67 s on 16 vCPUs (AMD EPYC).", "pydefect, finite-size charge corrections, 10 runs: 2 to 3 s each on 4 vCPUs (AMD EPYC), summing to 22 s.", "Its runs, timed or not, include those on the perfect crystal, and any on an element, but not those behind its hull of competing phases."]}}